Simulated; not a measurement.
{"material": "amorphous As₂₇S₃₉Se₃₄", "family": "selector and phase-change alloys", "design": {"base": "Se", "second": "As", "second_percent": 27, "third": "S", "third_percent": 39, "fourth": null, "fourth_percent": 0}, "nominal_atomic_percent": {"As": 27.0, "S": 39.0, "Se": 34.0}, "method": "One cell of this glass, which learned potentials quenched from the melt and DFT then relaxed. One cell's values scatter about the glass's. The melts were cooled under a load, which was chosen to bring six trial glasses near their measured densities. So fast a quench leaves more disorder than a real glass has, and the composition may really crystallise or unmix. VASP then calculated the cells in r²SCAN+rVV10 at one k-point, without spin. A cell counts as relaxed if no force is over 0.15 eV/Å. A learned potential proposes how the ions follow a strain or a field, and directions in which it slides are pinned. That can leave one cell's modulus a fifth too high. The moduli are Voigt's averages, an upper bound. Neighbours are counted within 0.4 Å of the sum of their covalent radii but not across four-membered rings, and their means are over the atoms. The mean bond length averages each kind of bond's median. The formation energy is from the elements' crystals and molecules, whose runs had their own cutoff and k-meshes, with no correction. The electrons' responses are plain r²SCAN's. The spectrum is of independent electrons on a finer mesh, with the empty bands raised by HSE06's shift. Tauc's line is fitted where α is 100,000 to 400,000 per cm. The index is at 1550 nm, from that spectrum alone. The index leaves out the defects' absorption, below the Tauc gap or under 0.25 eV in r²SCAN. A nearly gapless cell's index can be a fifth from the others'.", "check_against_measurements": {"summary": "Against measurements on chalcogenide films and glasses, this method's mean error, and its root-mean-square error in a change, were: density 3% low and 4% (32 cases, and 1 with no value); Young's modulus 14% low and 20% (32 cases); index 7% high and 11% (18 cases); dielectric constant κ 4% high and 24% (8 cases, and 2 with no value); Tauc gap 22% low and 29% (27 cases). Over amorphous materials of all sorts, they were 1% high and 2% for 50 bond lengths, and 1% high and 13% for 53 coordination numbers. Between like materials the Tauc gap did no better than predicting no change. There were too few cases to judge dielectric constant κ. No formation energy or thermal conductivity was compared.", "properties": {"density": {"bar": "met", "least_change_taken_as_resolved": "10%"}, "Young's modulus": {"bar": "missed, with an error in a change of 20%, against a bar of 13% and 44% for predicting no change", "least_change_taken_as_resolved": "22%"}, "refractive index": {"bar": "missed, with an error in a change of 11%, against a bar of 3.5% and 22% for predicting no change", "least_change_taken_as_resolved": "13%"}, "mean bond length": {"bar": "missed, with an error in a change of 2.7% among films, against a bar of 2% and 22% for predicting no change", "least_change_taken_as_resolved": "4%"}, "mean coordination number": {"bar": "missed, with an error in a change of 13% (15% among films), against a bar of 10% and 69% for predicting no change", "least_change_taken_as_resolved": "17%"}}, "failed": {"Tauc gap, between like materials": "an error in a change of 29%, against a bar of 9% and 24% for predicting no change"}}, "atoms_in_the_cell": {"As": 28, "S": 40, "Se": 35}, "density_g_per_cm3": 3.498, "youngs_modulus_gpa": 11.864, "mean_coordination": 2.291, "mean_bond_length_angstrom": 2.308, "formation_energy_ev_per_atom": -0.006, "static_dielectric_constant": 8.569, "refractive_index": 2.509, "tauc_gap_ev": 1.894, "bulk_modulus_gpa": 10.673, "shear_modulus_gpa": 4.512, "electronic_dielectric_constant": 6.749, "hse06_gap_between_levels_at_gamma_ev": 0.735, "failures": [], "structure_from_the_learned_potential": {"cubic_cell_side_angstrom": 14.123, "positions_angstrom": {"As": [[8.428, 1.202, 7.371], [0.797, 11.017, 2.864], [1.221, 12.14, 13.438], [12.112, 10.178, 13.987], [8.064, 10.848, 6.612], [7.061, 4.873, 10.862], [6.208, 1.746, 4.918], [11.498, 7.161, 13.797], [3.761, 9.728, 4.072], [2.873, 8.944, 7.239], [8.644, 11.705, 13.141], [4.936, 8.43, 0.995], [12.441, 4.893, 11.669], [2.784, 1.871, 3.696], [13.676, 3.221, 7.16], [5.319, 1.481, 8.793], [2.274, 5.933, 12.91], [4.551, 12.87, 13.789], [12.889, 12.317, 11.21], [1.204, 6.104, 7.563], [8.561, 7.147, 8.99], [12.222, 13.054, 2.298], [6.919, 11.429, 1.852], [11.819, 0.252, 8.394], [0.396, 4.15, 2.41], [4.337, 2.632, 12.019], [2.523, 6.873, 2.68], [6.167, 11.662, 11.151]], "S": [[0.337, 13.182, 2.41], [2.669, 8.448, 1.026], [2.049, 4.032, 3.948], [8.982, 13.096, 4.226], [8.759, 10.609, 8.741], [1.958, 3.444, 0.852], [9.225, 6.541, 2.218], [13.621, 11.662, 9.134], [5.388, 8.368, 3.225], [6.041, 3.454, 3.484], [11.923, 3.047, 12.973], [5.808, 13.454, 7.991], [5.251, 6.157, 0.932], [10.062, 4.469, 4.617], [7.279, 2.958, 6.5], [11.869, 5.468, 4.868], [0.781, 13.078, 5.966], [13.467, 6.05, 13.322], [10.604, 9.826, 11.913], [0.0, 1.987, 5.125], [0.646, 13.459, 11.606], [6.871, 10.289, 12.848], [0.343, 6.409, 2.337], [7.065, 12.566, 3.897], [3.198, 11.241, 12.857], [10.428, 1.867, 2.23], [4.728, 12.008, 1.837], [3.074, 0.28, 0.03], [1.618, 3.902, 7.793], [1.604, 4.127, 11.64], [7.244, 7.369, 7.12], [9.703, 9.915, 1.235], [8.015, 12.895, 11.259], [6.854, 7.101, 10.496], [4.723, 9.566, 6.113], [1.998, 8.274, 4.391], [4.048, 12.85, 7.181], [10.556, 6.139, 11.982], [7.841, 13.099, 0.66], [12.304, 1.223, 1.825]], "Se": [[2.513, 7.38, 11.046], [4.723, 2.196, 2.209], [11.709, 8.799, 10.341], [0.392, 11.051, 5.363], [10.331, 2.285, 4.438], [8.644, 4.73, 9.068], [4.777, 5.763, 12.948], [12.377, 5.704, 8.549], [8.781, 8.037, 0.651], [7.155, 2.808, 0.424], [11.784, 12.588, 14.056], [4.035, 0.656, 10.668], [8.475, 8.593, 5.791], [3.94, 2.013, 5.789], [0.507, 6.943, 9.758], [4.829, 4.133, 10.086], [12.857, 9.988, 2.447], [6.637, 10.145, 9.232], [2.768, 12.124, 8.819], [13.051, 0.148, 5.476], [7.591, 1.535, 9.616], [10.055, 11.478, 5.378], [11.172, 5.667, 1.519], [6.437, 1.614, 12.67], [0.171, 10.029, 12.714], [9.897, 2.645, 12.308], [11.238, 14.116, 10.702], [11.947, 10.341, 8.569], [13.839, 1.525, 8.831], [3.458, 9.948, 9.379], [8.736, 4.257, 13.6], [3.55, 6.681, 7.647], [0.869, 2.738, 13.222], [11.582, 6.767, 6.627], [10.547, 2.278, 7.873]]}}, "structure_relaxed_by_dft": {"cubic_cell_side_angstrom": 14.288, "positions_angstrom": {"As": [[8.565, 1.339, 7.697], [0.66, 11.299, 2.825], [1.649, 12.513, 13.973], [12.081, 10.382, 14.195], [8.114, 11.155, 6.584], [7.446, 4.735, 10.494], [6.479, 1.874, 5.232], [11.76, 6.873, 13.923], [3.544, 9.801, 4.223], [2.819, 8.896, 7.458], [8.731, 11.777, 13.287], [4.734, 8.793, 1.029], [12.559, 4.754, 11.604], [3.082, 1.945, 3.877], [13.863, 3.1, 7.611], [5.408, 1.42, 9.059], [2.318, 6.035, 13.088], [4.788, 12.74, 14.008], [13.46, 12.125, 11.656], [1.24, 5.988, 7.775], [8.67, 7.595, 8.905], [12.138, 13.292, 2.329], [7.117, 11.582, 2.037], [11.803, 0.321, 8.836], [0.616, 4.015, 2.332], [4.518, 2.507, 12.326], [2.437, 6.993, 2.653], [6.255, 11.613, 11.245]], "S": [[0.087, 13.477, 2.445], [2.461, 8.631, 1.051], [2.219, 4.064, 3.952], [9.175, 13.327, 4.144], [8.919, 11.168, 8.699], [2.253, 3.415, 0.824], [9.68, 6.785, 2.316], [14.109, 11.577, 9.553], [5.172, 8.547, 3.276], [6.461, 3.356, 3.548], [11.855, 3.125, 13.061], [5.991, 13.561, 8.344], [5.245, 6.578, 0.758], [10.142, 4.346, 4.642], [7.454, 3.134, 6.856], [12.137, 5.045, 4.689], [0.433, 12.975, 6.159], [13.625, 5.711, 13.374], [10.689, 9.81, 12.161], [14.2, 1.957, 5.56], [0.827, 13.574, 12.149], [6.997, 10.304, 13.017], [0.316, 6.269, 2.284], [7.221, 12.942, 3.915], [3.325, 11.233, 13.082], [10.144, 1.773, 2.275], [4.874, 12.021, 1.899], [3.144, 14.249, 0.102], [1.666, 3.79, 8.134], [1.842, 4.202, 11.773], [7.448, 7.557, 6.982], [9.802, 10.006, 1.153], [8.008, 12.96, 11.432], [6.994, 6.957, 10.28], [4.581, 9.534, 6.224], [1.795, 8.298, 4.409], [4.407, 12.867, 7.272], [10.912, 6.332, 11.877], [7.914, 13.169, 0.675], [12.034, 1.241, 1.771]], "Se": [[2.226, 7.584, 11.234], [5.111, 2.024, 2.448], [11.754, 9.041, 10.461], [14.167, 11.117, 5.217], [10.189, 2.192, 4.485], [9.897, 5.453, 8.739], [4.722, 6.485, 12.913], [11.906, 6.489, 8.032], [8.789, 8.14, 0.785], [6.856, 3.659, 14.279], [11.791, 12.78, 14.253], [4.085, 0.6, 10.901], [8.694, 8.923, 5.777], [4.17, 2.315, 5.956], [0.406, 7.05, 9.883], [5.114, 4.147, 10.534], [12.963, 10.076, 2.272], [6.977, 10.252, 9.281], [2.91, 12.103, 8.69], [13.024, 0.159, 5.793], [7.676, 1.536, 9.935], [10.144, 11.687, 5.394], [10.658, 5.225, 1.058], [6.561, 1.604, 13.182], [14.242, 10.203, 12.94], [10.21, 2.144, 11.995], [11.128, 0.106, 11.189], [12.055, 10.929, 9.022], [13.983, 1.32, 9.187], [3.595, 9.986, 9.479], [8.339, 4.742, 12.816], [3.522, 6.607, 7.861], [1.19, 2.703, 13.34], [11.751, 6.922, 5.713], [10.72, 2.372, 8.169]]}}, "run_times": ["melt and quench on a learned NEP in LAMMPS, and an anneal on PET-MAD-S 1.6, 6 runs (97 to 103 atoms): 882 to 1,079 s each on 4 vCPUs (AMD EPYC).", "r²SCAN+rVV10 relaxation in VASP, 6 runs (97 to 103 atoms): 486 to 2,008 s each on 16 vCPUs (AMD EPYC, Intel Xeon).", "r²SCAN response to a field in VASP, with no result: 495 s on 16 vCPUs (AMD EPYC).", "r²SCAN+rVV10 elastic constants in VASP, 6 runs (97 to 103 atoms): 1,109 to 1,538 s each on 16 vCPUs (AMD EPYC, Intel Xeon).", "HSE06 levels in VASP, 4 runs (97 to 103 atoms): 148 to 1,057 s each on 16 vCPUs (AMD EPYC).", "r²SCAN optical spectrum in VASP, 4 runs (97 to 103 atoms): 486 to 995 s each on 16 vCPUs (AMD EPYC, Intel Xeon).", "r²SCAN response to a field in VASP, 3 runs (97 to 103 atoms): 2,986 to 4,853 s each on 16 vCPUs (AMD EPYC).", "r²SCAN+rVV10 force constants in VASP, 3 runs (97 to 103 atoms): 519 to 806 s each on 16 vCPUs (AMD EPYC, Intel Xeon)."]}